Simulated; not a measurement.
{"formula": "NbMnGe", "space_group": "P-62m", "property": "shifts of the vibrations at Γ with pressure", "method": {"name": "harmonic modes at Γ, from force constants by displacements in r²SCAN, in cells with 2% less and more volume, with the shape and atoms relaxed, in the same magnetic order", "program": "The DFT code, with our own scripts for the modes and their slopes", "known_error": "In our only test on a metal, Sb, the slope was nearly twice the measured one, while in 14 insulators without moments, half of 62 measured slopes, all under 10 cm⁻¹ per GPa, were met within 0.4."}, "notes": ["A Grüneisen parameter is −d ln ν/d ln V, and a slope is that times the frequency over the bulk modulus, both at zero pressure and 0 K.", "In our tests, two codes' Grüneisen parameters differed by up to 0.15 for lines above 170 cm⁻¹, and mostly by up to 0.4 for those from 90 to 150, and none under 90 was compared. For a line near 90 cm⁻¹ that pressure softens fast, they were −5.9 and −4.4.", "In our tests on 20 non-magnetic metals in r²SCAN, 1.5 times the k-points along each axis changed the highest line's Grüneisen parameter by 3% or less in 18, and by 10 and 14% in the other two.", "The magnetic order lowers the symmetry, and so splits some lines. Their means are given.", "The k-points can move a metal's low modes far: in our tests a denser mesh raised one by half in one metal, and made a large imaginary one real in another.", "The remaining notes are on the crystal's structure and ground state.", "A non-collinear magnetic order, of which none was calculated, may be lower.", "r²SCAN can give a metal moments that are too large, or that the real one lacks, and can choose the wrong order.", "r²SCAN's large moments on Mn made several metals' volumes over 5% too large in our tests."], "caution": "Some of these results are doubtful; see the notes after them.", "structure": {"cell": {"a": 6.649, "c": 3.618}, "sites": [["Nb", "3f", 0.4113, 0, 0], ["Mn", "3g", 0.7486, 0, 0.5], ["Ge", "1a", 0, 0, 0], ["Ge", "2d", "1/3", "2/3", 0.5]], "relaxed_in": "r²SCAN", "starting_structure": "a measured one from the Crystallography Open Database"}, "values": {"highest_mode_slope_cm-1_per_GPa": 3.0, "highest_mode_gruneisen_parameter": 1.5, "least_gruneisen_parameter_of_modes_from_50_cm-1": 0.8, "modes": [{"frequency_cm-1": 109, "symmetry": "A2″", "allowed_in": "infrared", "gruneisen_parameter": 0.8, "slope_cm-1_per_GPa": 0.6, "kinetic_energy_and_motion": "Ge 41%, Mn 41%, Nb 18%"}, {"frequency_cm-1": 138, "symmetry": "E′", "allowed_in": "Raman and infrared", "gruneisen_parameter": 1.3, "slope_cm-1_per_GPa": 1.2, "kinetic_energy_and_motion": "Ge 43%, Nb 40%, Mn 17%"}, {"frequency_cm-1": 152, "symmetry": "E′", "allowed_in": "Raman and infrared", "gruneisen_parameter": 1.4, "slope_cm-1_per_GPa": 1.4, "kinetic_energy_and_motion": "Ge 42%, Mn 29%, Nb 29%"}, {"frequency_cm-1": 180, "symmetry": "A1′", "allowed_in": "Raman", "gruneisen_parameter": 1.62, "slope_cm-1_per_GPa": 1.9, "kinetic_energy_and_motion": "Nb 99%"}, {"frequency_cm-1": 182, "symmetry": "E″", "allowed_in": "Raman", "gruneisen_parameter": 1.71, "slope_cm-1_per_GPa": 2.0, "kinetic_energy_and_motion": "Nb 98%"}, {"frequency_cm-1": 192, "symmetry": "A2′", "allowed_in": "neither Raman nor infrared", "gruneisen_parameter": 1.65, "slope_cm-1_per_GPa": 2.1, "kinetic_energy_and_motion": "Nb 62%, Mn 38%"}, {"frequency_cm-1": 199, "symmetry": "E″", "allowed_in": "Raman", "gruneisen_parameter": 1.47, "slope_cm-1_per_GPa": 1.9, "kinetic_energy_and_motion": "Mn 98%; stretches Mn–Ge"}, {"frequency_cm-1": 201, "symmetry": "E′", "allowed_in": "Raman and infrared", "gruneisen_parameter": 1.76, "slope_cm-1_per_GPa": 2.3, "kinetic_energy_and_motion": "Nb 55%, Mn 33%"}, {"frequency_cm-1": 204, "symmetry": "A1″", "allowed_in": "neither Raman nor infrared", "gruneisen_parameter": 1.71, "slope_cm-1_per_GPa": 2.3, "kinetic_energy_and_motion": "Ge 100%"}, {"frequency_cm-1": 204, "symmetry": "A2′", "allowed_in": "neither Raman nor infrared", "gruneisen_parameter": 1.81, "slope_cm-1_per_GPa": 2.4, "kinetic_energy_and_motion": "Mn 62%, Nb 38%"}, {"frequency_cm-1": 231, "symmetry": "E′", "allowed_in": "Raman and infrared", "gruneisen_parameter": 1.89, "slope_cm-1_per_GPa": 2.9, "kinetic_energy_and_motion": "Ge 71%, Nb 28%"}, {"frequency_cm-1": 247, "symmetry": "A1′", "allowed_in": "Raman", "gruneisen_parameter": 1.39, "slope_cm-1_per_GPa": 2.3, "kinetic_energy_and_motion": "Mn 99%; stretches Mn–Ge"}, {"frequency_cm-1": 253, "symmetry": "A2″", "allowed_in": "infrared", "gruneisen_parameter": 1.76, "slope_cm-1_per_GPa": 2.9, "kinetic_energy_and_motion": "Ge 61%, Nb 39%"}, {"frequency_cm-1": 267, "symmetry": "E′", "allowed_in": "Raman and infrared", "gruneisen_parameter": 1.58, "slope_cm-1_per_GPa": 2.8, "kinetic_energy_and_motion": "Ge 60%, Mn 35%; stretches Mn–Ge"}, {"frequency_cm-1": 298, "symmetry": "E′", "allowed_in": "Raman and infrared", "gruneisen_parameter": 1.53, "slope_cm-1_per_GPa": 3.0, "kinetic_energy_and_motion": "Mn 60%, Ge 40%; stretches Mn–Ge"}, {"frequency_cm-1": 299, "symmetry": "A2″", "allowed_in": "infrared", "gruneisen_parameter": 1.5, "slope_cm-1_per_GPa": 3.0, "kinetic_energy_and_motion": "Ge 65%, Mn 34%; stretches Mn–Ge"}], "bulk_modulus_GPa": 152, "percent_change_of_axes_for_1_percent_of_volume": {"a": 0.34, "c": 0.33}}, "ground_state": {"method": "r²SCAN", "program": "dft", "energy_above_hull_meV_per_atom": 0, "magnetic_order": "antiferromagnetic"}, "notes_on_the_results": {"notes": ["If it's really a metal, free electrons largely hide the infrared lines.", "A separate calculation of its harmonic spectrum, by frozen waves, found no imaginary mode at its own wavevectors.", "The remaining notes are on the crystal's structure and ground state.", "In its magnetic order, a distortion shifts atoms by up to 0.02 Å, which is averaged out in the structure that is given."]}, "run_times": {"this_property": ["r²SCAN relaxation in a fixed cell, 6 runs (18 atoms, 360 k-points, spin-polarised): from 49 s (1 step) to 2.3 min (5 steps) on 16 vCPUs (AMD EPYC), summing to 9.3 min.", "r²SCAN finite-difference Γ-point phonons with their ground state, 3 runs (18 atoms, 360 k-points, spin-polarised): 2.2 to 3.0 h each on 16 vCPUs (Intel Xeon), summing to 7.6 h.", "Together these used 124 vCPU-hours."]}}